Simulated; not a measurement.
{"formula": "Ba2TiS4", "space_group": "P2_1/m", "property": "doping limits", "method": {"name": "r²SCAN+rVV10 supercells of the charged native defects, at one k-point, corrected for their size, and set against HSE06's band edges", "program": "VASP 6.6.1, with our DFT code for the band edges and the permittivity, and pydefect 0.10.1 for the correction", "known_error": "Where two crystals' limits differed by 0.75 eV or more, the one with the lower value had reached the higher measured carrier density in 26 of 26 p-type pairs, mostly against three oxides, and 36 of 47 n-type ones, and in wide gaps the limits can be too hopeful by 0.7 eV or more."}, "notes": ["A limit is the Fermi level at which the first of these native defects costs nothing, and says nothing of whether a dopant dissolves or is shallow.", "The remaining notes are on the crystal's structure and ground state.", "The gap in r²SCAN+rVV10 is typically 20 to 30% too narrow, by our tests."], "caution": "Some of these results are doubtful; see the notes after them.", "structure": {"cell": {"a": 6.809, "b": 6.763, "c": 8.972, "beta": 109.54}, "sites": [["Ba", "2e", 0.2054, 0.25, 0.0388], ["Ba", "2e", 0.299, 0.25, 0.5794], ["Ti", "2e", 0.791, 0.25, 0.2116], ["S", "2e", 0.5777, 0.25, 0.3582], ["S", "2e", 0.63, 0.25, 0.9462], ["S", "4f", -0.0097, 0.0059, 0.7241]], "relaxed_in": "r²SCAN+rVV10", "starting_structure": "a calculated one from the Alexandria database"}, "values": {"host_band_gap_eV": 3.3, "p_type_limit_above_valence_band_eV": null, "n_type_limit_below_conduction_band_eV": 0.35, "growth_for_these_limits": "the best for each doping"}, "ground_state": {"method": "r²SCAN+rVV10", "program": "our DFT code", "energy_above_hull_meV_per_atom": 0, "magnetic_order": "none"}, "notes_on_the_results": {"notes": ["The limits are from vacancies of Ba, Ti and S; the vacancy of a whole TiS₄ ion; interstitial Ba, Ti and S; the antisites S on Ba, S on Ti, Ba on S, Ti on S and Ti on Ba. Net charges are in brackets, with any spin. With its electrons paired, each is taken at its usual charges, or, if it has none, at growing charges of both signs, up to one that is too great for it, and beyond 4 only as far as its ions' full charges lead. Unpaired electrons are tried where one of those states has a level for them. A listed state needn't be the defect's stable one anywhere in the gap, and at a high charge may include carriers that the host traps beside it. No molecular ion was calculated as an interstitial. The supercell has 56 atoms, and its images lie 11.5 Å apart. There, at one mean-value k-point, away from Γ, VASP relaxed 131 defect structures with PBEsol, and then, with r²SCAN+rVV10, each defect's best at each charge that it held. A relaxation stops, often at its first step in the second functional, once it is predicted to gain under 4 meV more in the first or 8 meV in the second, and that gain is counted. One that runs out of steps may have up to 50 meV left. The size correction (after Kumagai and Oba) uses a static permittivity of 9.8 to 15.8 by axis.", "Aligned by the mean electrostatic potential, HSE06's valence-band top lies 0.35 eV below r²SCAN+rVV10's, and its conduction-band bottom 0.33 eV above r²SCAN+rVV10's, whose gap is 2.62 eV with the supercell's settings. HSE06 can make a gap this wide too narrow, and both limits too hopeful. In our tests the limits were up to 0.7 eV too hopeful in main-group oxides and nitrides, and the gaps fell shortest in salts, while those of titanates and a tantalate were about right. The chemical potentials are bounded by the crystal's competing phases, calculated in our DFT code with r²SCAN+rVV10 at 0 K. Any lower form of its own formula is ignored.", "p-type limit: not settled, since the whole cell rearranged around one form of Ba on S (4+), which might pin first. The structures that did settle put it at 0.20 eV or more, counted from the valence-band top into the gap. With the Fermi level at that value, S on Ti (2+) and interstitial Ti (4+) cost nothing. This is with chemical potentials, counted from the elements at 0 K, of −4.78 eV for Ba, −4.40 eV for Ti and −0.25 eV for S, in equilibrium with solid Ba₃TiS₅ from the Materials Project.", "In that growth, with the Fermi level at the valence-band top, the formation energies, in the order in which the donors would pin it, are −0.39 eV for S on Ti (2+), −0.79 eV for interstitial Ti (4+), −0.39 eV for interstitial Ti (3+, spin 1/2), −0.09 eV for the S vacancy (2+), 0.44 eV for Ti on S (6+), 0.38 eV for the TiS₄ vacancy (4+), 0.51 eV for Ti on S (5+, spin 1/2), 0.42 eV for Ba on S (4+), 0.48 eV for interstitial Ba (2+), 0.49 eV for Ti on Ba (2+), 1.36 eV for Ti on S (4+, spin 1), 1.44 eV for Ba on S (3+, spin 1/2), 0.65 eV for S on Ti (+, spin 1/2), 2.03 eV for S on Ba (3+, spin 1/2), 2.63 eV for Ti on S (3+, spin 3/2), 1.77 eV for S on Ba (2+), 3.14 eV for Ba on S (2+), 1.75 eV for Ti on Ba (+, spin 1/2), 1.90 eV for the S vacancy (+, spin 1/2), 4.49 eV for Ti on S (2+, spin 2), 2.39 eV for S on Ba (+, spin 1/2), 6.11 eV for Ba on S (+, spin 1/2) and 6.98 eV for Ti on S (+, spin 5/2). Where a defect costs more at a greater charge, by these energies it never takes that charge with the Fermi level in the gap. S on Ti (2+) has 4 S at 2.01 Å, where Ti had 4 S at 2.23 to 2.26 Å.", "n-type limit: 0.35 eV, counted from the conduction-band bottom into the gap. With the Fermi level there, the Ba vacancy (2−) costs nothing. This is in the growth that favours n-type doping most, with chemical potentials, counted from the elements at 0 K, of −3.61 eV for Ba, −2.06 eV for Ti and −1.42 eV for S, in equilibrium with solid Ba₃TiS₅ from the Materials Project and solid BaTi₁₂S₁₆ (structure by analogy). The limit depends on how stable solid BaTi₁₂S₁₆ really is, for which only a predicted structure was used.", "In that growth, with the Fermi level at the conduction-band bottom, the formation energies, in the order in which the acceptors would pin it, are −0.71 eV for the Ba vacancy (2−), 0.85 eV for S on Ba (4−), 0.91 eV for the Ti vacancy (4−), 0.70 eV for interstitial S (3−, spin 1/2), 0.52 eV for interstitial S (2−), 0.66 eV for S on Ba (2−), 1.45 eV for the Ti vacancy (3−, spin 1/2), 2.16 eV for S on Ti (4−), 2.65 eV for S on Ti (3−, spin 1/2), 1.34 eV for interstitial S (−, spin 1/2), 2.96 eV for S on Ti (2−), 1.69 eV for the Ba vacancy (−, spin 1/2), 9.40 eV for Ti on S (4−), 2.50 eV for S on Ba (−, spin 1/2), 6.55 eV for Ti on S (2−), 4.14 eV for S on Ti (−, spin 1/2) and 5.72 eV for Ti on S (−, spin 5/2). Where a defect costs more at a greater charge, by these energies it never takes that charge with the Fermi level in the gap. Around the Ba vacancy (2−), its 9 nearest S (at first 3.13 to 3.72 Å away) move by up to 0.2 Å outwards and 0.1 Å inwards, and its 2 nearest Ti (at first 3.65 to 3.76 Å away) move by up to 0.1 Å outwards and 0.1 Å inwards.", "S on Ba (4+), S on Ti (4+) and S on Ti (3+) are left out, since each doesn't hold that charge here, and takes electrons from the valence band or from distant atoms. The S vacancy (2−), the S vacancy (−), S on Ba (3−), S on Ti (6−), S on Ti (5−), Ba on S (2−), Ba on S (−), Ti on S (3−) and Ti on S (5−) are left out, since each doesn't hold that charge here, and gives electrons to the conduction band or to distant atoms. Whether a defect holds a charge was tested only in PBEsol or r²SCAN, so a state that is left out might be held with the Fermi level between r²SCAN's band edge and HSE06's. A hole or an electron in a wide orbital that is made of a band's own states is taken to move with that band's edge from r²SCAN to HSE06. The formation energies above include that change, which is 0.35 eV for S on Ba (3+, spin 1/2), 0.33 eV for Ba on S (+, spin 1/2) and 1.96 eV for Ti on S (4−).", "Another form of this crystal is 3 meV per atom lower, so this one may be unstable to a distortion that this supercell can't hold."]}, "run_times": {"this_property": ["Our DFT code, r²SCAN single point, 2 runs (14 atoms): 12 s (24 k-points) and 25 s (96 k-points) on 4 vCPUs (AMD EPYC).", "Our DFT code, r²SCAN single point with band energies, 3 runs (14 atoms, 24 k-points): from 9 s (bands at 50 k-points) to 17 s (bands at 86 k-points) on 16 vCPUs (AMD EPYC), summing to 36 s.", "Our DFT code, r²SCAN single point with band energies (14 atoms, 24 k-points, bands at 10 k-points): 15 s on 4 vCPUs (AMD EPYC).", "Our DFT code, HSE06 single point with band energies (14 atoms, 24 k-points, bands at 3 k-points): 2.7 min on 16 vCPUs (AMD EPYC).", "Our DFT code, r²SCAN single point with band energies (14 atoms, 72 k-points, bands at 4 k-points): 21 s on 4 vCPUs (Intel Xeon).", "Our DFT code, r²SCAN DFPT Γ-point phonons, permittivity and Born charges with their ground state (14 atoms, 40 k-points, further k-points of its own for the field's response): 42 s on 16 vCPUs (AMD EPYC).", "pydefect, finite-size charge corrections, 180 runs: 2 to 3 s each on 4 vCPUs, summing to 6.6 min.", "Its runs, timed or not, include those on the perfect crystal, and any on an element, but not those behind its hull of competing phases."]}}